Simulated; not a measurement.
{"formula": "La2Rh3PdGe4", "space_group": "P-4m2", "property": "relaxed structure and formation energy", "method": {"name": "r²SCAN", "program": "dft", "known_error": "On alloys and other crystals with few anions or none in our tests, it missed measured formation enthalpies by 0.05 eV per atom and volumes by 1.5% on average. Its competing phases and elements may have used any of our builds. Put on one zero, their energies agreed within 0.13 meV per atom in nine of ten, but about one magnetic run in fifty ended in another state."}, "notes": ["A learned potential took the relaxation's first steps, and DFT finished it. No distortion of lower symmetry was looked for, except any that an order of spins or orbitals brings, so the crystal may be unstable against one.", "The hull is built from a list of measured and predicted phases of these elements, in the same method. Most of those were relaxed by a learned potential and then loosely by DFT, which in a few left the potential's cell as it was.", "In our tests the cohesive energies of 22 transition metals missed by 0.4 eV per atom on average, and a compound carries its elements' errors in proportion.", "The states at the Fermi level are averaged over about 0.1 eV.", "A label such as Rh1 counts that element's sites, in the structure's order.", "The formation energy is relative to double hcp La, fcc Rh, fcc Pd (ferromagnetic in r²SCAN, unlike the real metal; the moments lower that metal by about 10 meV per Pd atom) and diamond Ge.", "Our list of phases has no other structure of this formula, so none was compared."], "caution": "Some of these results are doubtful; see the notes after them.", "structure": {"cell": {"a": 4.337, "c": 10.018}, "sites": [["La", "2g", 0, 0.5, 0.2573], ["Rh", "1a", 0, 0, 0], ["Rh", "2g", 0, 0.5, 0.6241], ["Pd", "1b", 0.5, 0.5, 0], ["Ge", "1c", 0.5, 0.5, 0.5], ["Ge", "1d", 0, 0, 0.5], ["Ge", "2g", 0, 0.5, 0.8697]], "relaxed_in": "r²SCAN", "before_relaxation": {"source": "a calculated one from the Alexandria database", "space_group": "P-4m2", "cell": {"a": 4.337, "c": 10.176}, "sites": [["La", "2g", 0, 0.5, 0.2588], ["Rh", "1a", 0, 0, 0], ["Rh", "2g", 0, 0.5, 0.6253], ["Pd", "1b", 0.5, 0.5, 0], ["Ge", "1c", 0.5, 0.5, 0.5], ["Ge", "1d", 0, 0, 0.5], ["Ge", "2g", 0, 0.5, 0.8682]]}}, "values": {"formation_energy_eV_per_atom": -0.911, "energy_above_hull_meV_per_atom": 35, "cohesive_energy_eV_per_atom": 5.29, "band_gap_eV": 0.0, "states_at_fermi_level_per_eV_per_atom": 0.67, "unenhanced_sommerfeld_coefficient_mJ_per_K2_per_mol_of_atoms": 1.57, "density_g_per_cm3": 8.67, "volume_Å3_per_atom": 18.84, "magnetic_order": "none", "dimensions_of_bonding": 3, "is_polar": false, "nearest_neighbours_Å": {"Rh–Ge": 2.46, "Pd–Ge": 2.53, "La–Ge": 3.26}, "neighbours": {"La": "8 Ge (4 at 3.26 and 4 at 3.32 Å), 6 Rh (4 at 3.29 and 2 at 3.37 Å) and 2 Pd at 3.37 Å [1 more Ge at 3.88 Å]", "Rh1": "4 Ge at 2.53 Å, 4 Pd at 3.07 Å and 4 La at 3.37 Å", "Rh2": "5 Ge (1 at 2.46 and 4 at 2.50 Å) and 4 La at 3.29 Å", "Pd": "4 Ge at 2.53 Å, 4 Rh at 3.07 Å and 4 La at 3.37 Å", "Ge1 and Ge2": "4 Rh at 2.50 Å, 4 Ge at 3.07 Å and 4 La at 3.26 Å", "Ge3": "3 Rh (1 at 2.46 and 2 at 2.53 Å), 2 Pd at 2.53 Å and 4 La at 3.32 Å [1 more La at 3.88 Å]"}, "shortest_distances_of_other_pairs_Å": {"Rh–Rh": 3.95}, "lowest_mixture_of_other_formulas": [{"formula": "LaRh2Ge2", "space_group": "I4/mmm", "share_of_atoms": 0.75, "formation_energy_eV_per_atom": -0.967, "structure_is_from": "the Materials Project"}, {"formula": "LaPd2Ge2", "space_group": "I4/mmm", "share_of_atoms": 0.25, "formation_energy_eV_per_atom": -0.886, "structure_is_from": "the Materials Project"}], "energy_above_that_mixture_meV_per_atom": 35}, "notes_on_the_results": {"notes": ["In a separate calculation of its elastic constants at 0 K, a strain lowered the structure's energy, so it came out mechanically unstable. These values are for it undistorted.", "No lower state came from starting with parallel or opposed spins. The first, coarse run had moments, which died in the relaxation."]}, "run_times": {"relaxation_and_ground_state": ["The learned potential PET-MAD, first guess at the structure, which DFT may not use (10 atoms): 18 s on 4 vCPUs (Intel Xeon).", "r²SCAN single point, 9 runs (10 atoms): from 15 s (192 k-points, light settings) to 37 s (486 k-points) on 4 vCPUs (AMD EPYC), summing to 3.5 min.", "r²SCAN single point, 3 runs (20 atoms, spin-polarised, light settings): from 21 s (100 k-points) to 26 s (128 k-points) on 16 vCPUs (AMD EPYC), summing to 73 s.", "r²SCAN relaxation, 3 runs (10 atoms): from 17 s (486 k-points, 4 steps) to 25 s (196 k-points, spin-polarised, 5 steps) on 16 vCPUs (AMD EPYC), summing to 63 s.", "r²SCAN single point with band energies (10 atoms, 256 k-points, bands at 126 k-points): 21 s on 16 vCPUs (AMD EPYC).", "Together these used 57 vCPU-minutes."]}}